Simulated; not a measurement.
{"material": "monolayer MoS₂ on TaN(110)", "family": "contacts to monolayer semiconductors", "design": {"channel": "MoS2", "contact": "TaN", "face": "(110)"}, "system": "monolayer MoS₂ on TaN(110)", "channel": "MoS₂", "contact": "TaN", "contact_structure": "rock salt", "contact_face": "(110)", "method": "One unstrained sheet on a slab of the contact, relaxed in r²SCAN+rVV10 by our DFT code, with 0.1 eV of Gaussian smearing, from a structure that the learned potential PET-MAD had chosen and relaxed. The free sheet's HSE06 band edges, with spin–orbit shifts from r²SCAN in VASP, are placed by the electrostatic potential at the sheet's innermost atoms. The values are the cells' weighted mean.", "check_against_measurements": {"summary": "Against published spectra of 18 monolayers on clean conductors (such as those of Bruix et al.), hole barriers were 0.20 eV off (root mean square, and 0.64 at worst), and the change from one channel to another 0.13 eV off, while three monolayer transistors' electron barriers (Xing et al. and Liu et al.) were 0.16 to 0.63 eV under the calculated ones. The change from one contact to another is much less sure: in those spectra it was 0.23 eV off, no better than predicting no change (0.20), and in devices, mostly of thicker flakes that were calculated as one sheet, it was 0.34 eV off against 0.42, a gain that rests on one laboratory's series, with only 5 of 14 large calculated changes measured at half their size or more. One more measured contact gave no result, as its relaxation didn't settle. A later comparison, with one spectrum each of MoSSe, WSSe, PtTe₂, phosphorene, arsenene and PbI₂ (such as that of Sakano et al.), was worse: their hole barriers were 0.38 eV off (0.73 for phosphorene), and a change of channel 0.41 eV, against 0.73 for predicting none. Beyond those, only the dichalcogenides of Mo and W, PtSe₂, InSe and GaSe were compared. The other properties, the metallic compounds and most of the other contacts weren't.", "properties": {"electron barrier": {"bar": "missed, with an error of 0.23 eV in a change of contact in spectra, against 0.20 for predicting no change, though it met the bar in devices and, over all the spectra, for a change of channel", "least_change_taken_as_resolved": "0.45 eV"}, "hole barrier": {"bar": "missed, with an error of 0.23 eV in a change of contact in spectra, against 0.20 for predicting no change, though it met the bar in devices and, over all the spectra, for a change of channel", "least_change_taken_as_resolved": "0.45 eV"}}, "failed": {"a barrier's change between two contacts, against spectra": "an error in a change of 0.23 eV, against a bar of 0.40 and 0.20 for predicting no change, though it beat that against devices"}}, "limits": "This is an ideal, clean and static contact to an undoped sheet, unlike a metal that is evaporated straight onto one. The free sheet's edges are moved rigidly, which leaves out the contact's screening of the gap and the mixing of their states. Barriers read from transistors can be far lower. Only pure Fe, Co and Ni have spin, and no charge density wave is looked for. The sheet can shift one thin slab's work function by up to about 0.3 eV.", "caution": "Some of these results are doubtful; see the notes after them.", "definitions": "The electron barrier is the sheet's conduction edge less the Fermi level, and the hole barrier the Fermi level less its valence edge. The spacing is between the two facing planes of atoms. The work of separation parts the two without letting either relax.", "free_sheet": {"structure": "2H", "lattice_A": [3.172, 3.172], "ionisation_energy_eV": 6.305, "electron_affinity_eV": 4.228}, "values": {"electron_barrier_eV": 0.565, "hole_barrier_eV": 1.513, "work_function_of_slab_underside_eV": 4.482, "vacuum_level_change_on_adding_sheet_eV": 0.273, "rigid_work_of_separation_J_per_m2": 1.645, "spacing_between_outer_planes_A": 2.456}, "cells": [{"contact_thickness": "6 planes", "contact_strains": [0.0227, 0.002], "area_A2": 69.72, "weight": 0.5, "values": {"electron_barrier_eV": 0.57, "hole_barrier_eV": 1.508, "work_function_of_slab_underside_eV": 4.491, "vacuum_level_change_on_adding_sheet_eV": 0.27, "rigid_work_of_separation_J_per_m2": 1.661, "spacing_between_outer_planes_A": 2.473}, "largest_force_eV_per_A": 0.025, "structure_from_learned_potential": {"cell_A": [[3.172, 0.0, 0.0], [0.0, 21.978, 0.0], [0.0, 0.0, 27.319]], "symbols": ["Mo", "S", "S", "Mo", "S", "S", "Mo", "S", "S", "Mo", "S", "S", "Mo", "S", "S", "Mo", "S", "S", "Mo", "S", "S", "Mo", "S", "S", "Ta", "Ta", "Ta", "Ta", "Ta", "N", "N", "N", "N", "N", "Ta", "Ta", "Ta", "Ta", "Ta", "N", "N", "N", "N", "N", "Ta", "Ta", "Ta", "Ta", "Ta", "N", "N", "N", "N", "N", "Ta", "Ta", "Ta", "Ta", "Ta", "N", "N", "N", "N", "N", "Ta", "Ta", "Ta", "Ta", "Ta", "N", "N", "N", "N", "N", "Ta", "Ta", "Ta", "Ta", "Ta", "N", "N", "N", "N", "N"], "positions_A": [[-0.001, 2.631, 18.759], [-0.001, 4.477, 20.279], [-0.001, 4.407, 17.085], [1.585, 5.348, 18.696], [1.584, 7.21, 20.254], [1.586, 7.128, 17.133], [-0.002, 8.05, 18.651], [-0.002, 10.027, 20.015], [-0.002, 9.719, 16.943], [1.584, 10.853, 18.39], [1.582, 12.68, 19.964], [1.582, 12.724, 16.658], [-0.004, 13.602, 18.45], [-0.001, 15.396, 20.109], [-0.0, 15.522, 17.094], [1.586, 16.406, 18.589], [1.584, 18.26, 20.067], [1.583, 18.124, 16.819], [-0.002, 19.14, 18.483], [-0.001, 20.882, 20.158], [-0.0, 21.129, 17.024], [1.585, 21.898, 18.678], [1.585, 23.663, 20.319], [1.586, 23.744, 17.218], [-0.002, 17.647, 14.557], [-0.002, 13.021, 14.552], [-0.001, 8.778, 14.521], [0.0, 4.289, 14.567], [-0.0, -0.155, 14.541], [-0.001, 2.056, 14.598], [-0.002, 19.689, 14.546], [-0.003, 15.212, 14.438], [-0.002, 10.91, 14.504], [-0.001, 6.492, 14.589], [1.584, 19.529, 13.152], [1.58, 15.122, 13.176], [1.583, 10.733, 13.153], [1.584, 6.345, 13.249], [1.585, 1.945, 13.238], [1.586, 4.115, 13.125], [1.585, -0.268, 13.106], [1.586, 17.281, 13.132], [1.585, 12.911, 13.088], [1.584, 8.493, 13.112], [0.0, 0.0, 11.612], [0.0, 17.583, 11.612], [0.0, 13.187, 11.612], [0.0, 8.791, 11.612], [0.0, 4.396, 11.612], [0.0, 6.594, 11.561], [0.0, 2.198, 11.561], [0.0, 19.78, 11.561], [0.0, 15.385, 11.561], [0.0, 10.989, 11.561], [1.586, 2.198, 10.056], [1.586, 19.78, 10.056], [1.586, 15.385, 10.056], [1.586, 10.989, 10.056], [1.586, 6.594, 10.056], [1.586, 8.791, 10.031], [1.586, 4.396, 10.031], [1.586, 0.0, 10.031], [1.586, 17.583, 10.031], [1.586, 13.187, 10.031], [3.172, 4.396, 8.341], [3.172, 0.0, 8.341], [3.172, 17.583, 8.341], [3.172, 13.187, 8.341], [3.172, 8.791, 8.341], [0.0, 10.989, 8.585], [0.0, 6.594, 8.585], [0.0, 2.198, 8.585], [0.0, 19.78, 8.585], [0.0, 15.385, 8.585], [1.586, 6.594, 7.169], [1.586, 2.198, 7.169], [1.586, 19.78, 7.169], [1.586, 15.385, 7.169], [1.586, 10.989, 7.169], [1.586, 13.187, 7.0], [1.586, 8.791, 7.0], [1.586, 4.396, 7.0], [1.586, 0.0, 7.0], [1.586, 17.583, 7.0]]}, "structure_after_dft": {"cell_A": [[3.172, 0.0, 0.0], [0.0, 21.978, 0.0], [0.0, 0.0, 27.319]], "symbols": ["Mo", "S", "S", "Mo", "S", "S", "Mo", "S", "S", "Mo", "S", "S", "Mo", "S", "S", "Mo", "S", "S", "Mo", "S", "S", "Mo", "S", "S", "Ta", "Ta", "Ta", "Ta", "Ta", "N", "N", "N", "N", "N", "Ta", "Ta", "Ta", "Ta", "Ta", "N", "N", "N", "N", "N", "Ta", "Ta", "Ta", "Ta", "Ta", "N", "N", "N", "N", "N", "Ta", "Ta", "Ta", "Ta", "Ta", "N", "N", "N", "N", "N", "Ta", "Ta", "Ta", "Ta", "Ta", "N", "N", "N", "N", "N", "Ta", "Ta", "Ta", "Ta", "Ta", "N", "N", "N", "N", "N"], "positions_A": [[0.0, 2.854, 18.79], [0.0, 4.703, 20.325], [0.0, 4.627, 17.163], [1.587, 5.581, 18.757], [1.587, 7.468, 20.272], [1.587, 7.339, 17.133], [0.001, 8.28, 18.658], [0.001, 10.292, 19.984], [0.001, 9.912, 16.923], [1.587, 11.074, 18.358], [1.587, 12.988, 19.806], [1.587, 12.927, 16.579], [0.001, 13.945, 18.328], [0.001, 15.634, 20.056], [0.001, 15.968, 16.974], [1.587, 16.698, 18.594], [1.587, 18.475, 20.175], [1.587, 18.497, 16.984], [0.0, 19.414, 18.632], [0.0, 21.16, 20.267], [0.0, 21.332, 17.101], [1.586, 22.135, 18.755], [1.586, 23.921, 20.356], [1.586, 23.956, 17.23], [0.0, 17.592, 14.615], [0.0, 13.14, 14.578], [0.0, 8.892, 14.587], [-0.0, 4.404, 14.598], [0.0, -0.051, 14.594], [-0.0, 2.042, 14.535], [-0.0, 19.624, 14.5], [0.0, 15.216, 14.429], [0.0, 10.949, 14.421], [0.001, 6.481, 14.521], [1.586, 19.491, 13.104], [1.586, 15.108, 13.097], [1.586, 10.729, 13.092], [1.587, 6.32, 13.174], [1.586, 1.908, 13.17], [1.586, 4.085, 13.251], [1.586, -0.306, 13.268], [1.586, 17.289, 13.281], [1.586, 12.898, 13.187], [1.586, 8.495, 13.239], [0.0, 0.0, 11.742], [0.0, 17.583, 11.742], [0.0, 13.187, 11.742], [0.0, 8.791, 11.742], [0.0, 4.396, 11.742], [0.0, 6.594, 11.453], [0.0, 2.198, 11.453], [0.0, 19.78, 11.453], [0.0, 15.385, 11.453], [0.0, 10.989, 11.453], [1.586, 2.198, 9.923], [1.586, 19.78, 9.923], [1.586, 15.385, 9.923], [1.586, 10.989, 9.923], [1.586, 6.594, 9.923], [1.586, 8.791, 10.176], [1.586, 4.396, 10.176], [1.586, 0.0, 10.176], [1.586, 17.583, 10.176], [1.586, 13.187, 10.176], [3.172, 4.396, 8.478], [3.172, 0.0, 8.478], [3.172, 17.583, 8.478], [3.172, 13.187, 8.478], [3.172, 8.791, 8.478], [0.0, 10.989, 8.405], [0.0, 6.594, 8.405], [0.0, 2.198, 8.405], [0.0, 19.78, 8.405], [0.0, 15.385, 8.405], [1.586, 6.594, 7.134], [1.586, 2.198, 7.134], [1.586, 19.78, 7.134], [1.586, 15.385, 7.134], [1.586, 10.989, 7.134], [1.586, 13.187, 7.052], [1.586, 8.791, 7.052], [1.586, 4.396, 7.052], [1.586, 0.0, 7.052], [1.586, 17.583, 7.052]]}}, {"contact_thickness": "7 planes", "contact_strains": [0.0227, 0.002], "area_A2": 69.72, "weight": 0.5, "values": {"electron_barrier_eV": 0.559, "hole_barrier_eV": 1.518, "work_function_of_slab_underside_eV": 4.473, "vacuum_level_change_on_adding_sheet_eV": 0.275, "rigid_work_of_separation_J_per_m2": 1.63, "spacing_between_outer_planes_A": 2.439}, "largest_force_eV_per_A": 0.037, "structure_from_learned_potential": {"cell_A": [[3.172, 0.0, 0.0], [0.0, 21.978, 0.0], [0.0, 0.0, 28.944]], "symbols": ["Mo", "S", "S", "Mo", "S", "S", "Mo", "S", "S", "Mo", "S", "S", "Mo", "S", "S", "Mo", "S", "S", "Mo", "S", "S", "Mo", "S", "S", "Ta", "Ta", "Ta", "Ta", "Ta", "N", "N", "N", "N", "N", "Ta", "Ta", "Ta", "Ta", "Ta", "N", "N", "N", "N", "N", "Ta", "Ta", "Ta", "Ta", "Ta", "N", "N", "N", "N", "N", "Ta", "Ta", "Ta", "Ta", "Ta", "N", "N", "N", "N", "N", "Ta", "Ta", "Ta", "Ta", "Ta", "N", "N", "N", "N", "N", "Ta", "Ta", "Ta", "Ta", "Ta", "N", "N", "N", "N", "N", "Ta", "Ta", "Ta", "Ta", "Ta", "N", "N", "N", "N", "N"], "positions_A": [[1.589, 8.508, 20.295], [1.59, 10.264, 21.944], [1.591, 10.371, 18.848], [3.176, 11.231, 20.391], [3.174, 13.049, 21.941], [3.174, 13.033, 18.729], [1.588, 13.931, 20.364], [1.586, 15.79, 21.918], [1.587, 15.701, 18.813], [3.172, 16.632, 20.315], [3.172, 18.596, 21.68], [3.171, 18.292, 18.573], [1.585, 19.42, 20.06], [1.585, 21.252, 21.645], [1.586, 21.278, 18.384], [3.17, 22.146, 20.103], [3.174, 24.018, 21.668], [3.174, 23.982, 18.649], [1.588, 24.944, 20.092], [1.587, 26.832, 21.54], [1.586, 26.699, 18.243], [3.173, 27.766, 20.016], [3.175, 29.433, 21.753], [3.176, 29.777, 18.646], [0.002, 17.77, 16.124], [0.002, 12.994, 16.191], [0.0, 8.713, 16.092], [-0.001, 4.6, 16.158], [-0.001, -0.183, 16.177], [-0.005, 2.288, 16.039], [-0.001, 19.794, 16.226], [-0.002, 15.4, 16.157], [0.001, 10.856, 16.256], [-0.002, 6.624, 16.178], [1.585, 19.799, 14.794], [1.582, 15.359, 14.934], [1.586, 11.016, 14.87], [1.584, 6.586, 14.781], [1.578, 2.16, 14.849], [1.587, 4.352, 14.605], [1.586, 0.024, 14.614], [1.588, 17.546, 14.61], [1.586, 13.214, 14.642], [1.585, 8.816, 14.595], [0.0, 0.0, 13.021], [0.0, 17.583, 13.021], [0.0, 13.187, 13.021], [0.0, 8.791, 13.021], [0.0, 4.396, 13.021], [0.0, 6.594, 13.264], [0.0, 2.198, 13.264], [0.0, 19.78, 13.264], [0.0, 15.385, 13.264], [0.0, 10.989, 13.264], [1.586, 2.198, 11.746], [1.586, 19.78, 11.746], [1.586, 15.385, 11.746], [1.586, 10.989, 11.746], [1.586, 6.594, 11.746], [1.586, 8.791, 11.469], [1.586, 4.396, 11.469], [1.586, 0.0, 11.469], [1.586, 17.583, 11.469], [1.586, 13.187, 11.469], [3.172, 4.396, 9.98], [3.172, 0.0, 9.98], [3.172, 17.583, 9.98], [3.172, 13.187, 9.98], [3.172, 8.791, 9.98], [0.0, 10.989, 10.09], [0.0, 6.594, 10.09], [0.0, 2.198, 10.09], [0.0, 19.78, 10.09], [0.0, 15.385, 10.09], [1.586, 6.594, 8.364], [1.586, 2.198, 8.364], [1.586, 19.78, 8.364], [1.586, 15.385, 8.364], [1.586, 10.989, 8.364], [1.586, 13.187, 8.54], [1.586, 8.791, 8.54], [1.586, 4.396, 8.54], [1.586, 0.0, 8.54], [1.586, 17.583, 8.54], [0.0, 8.791, 7.148], [0.0, 4.396, 7.148], [0.0, 0.0, 7.148], [0.0, 17.583, 7.148], [0.0, 13.187, 7.148], [3.172, 15.385, 7.0], [3.172, 10.989, 7.0], [3.172, 6.594, 7.0], [3.172, 2.198, 7.0], [3.172, 19.78, 7.0]]}, "structure_after_dft": {"cell_A": [[3.172, 0.0, 0.0], [0.0, 21.978, 0.0], [0.0, 0.0, 28.944]], "symbols": ["Mo", "S", "S", "Mo", "S", "S", "Mo", "S", "S", "Mo", "S", "S", "Mo", "S", "S", "Mo", "S", "S", "Mo", "S", "S", "Mo", "S", "S", "Ta", "Ta", "Ta", "Ta", "Ta", "N", "N", "N", "N", "N", "Ta", "Ta", "Ta", "Ta", "Ta", "N", "N", "N", "N", "N", "Ta", "Ta", "Ta", "Ta", "Ta", "N", "N", "N", "N", "N", "Ta", "Ta", "Ta", "Ta", "Ta", "N", "N", "N", "N", "N", "Ta", "Ta", "Ta", "Ta", "Ta", "N", "N", "N", "N", "N", "Ta", "Ta", "Ta", "Ta", "Ta", "N", "N", "N", "N", "N", "Ta", "Ta", "Ta", "Ta", "Ta", "N", "N", "N", "N", "N"], "positions_A": [[1.588, 8.738, 20.322], [1.588, 10.486, 21.963], [1.588, 10.583, 18.848], [3.174, 11.433, 20.406], [3.174, 13.27, 21.939], [3.174, 13.2, 18.755], [1.588, 14.143, 20.367], [1.588, 16.015, 21.907], [1.588, 15.904, 18.78], [3.175, 16.832, 20.302], [3.175, 18.844, 21.614], [3.175, 18.481, 18.571], [1.589, 19.673, 19.995], [1.59, 21.517, 21.547], [1.59, 21.523, 18.271], [3.176, 22.422, 20.04], [3.176, 24.219, 21.677], [3.176, 24.332, 18.653], [1.59, 25.215, 20.15], [1.59, 27.084, 21.599], [1.59, 26.926, 18.362], [3.176, 27.989, 20.049], [3.175, 29.671, 21.77], [3.175, 29.994, 18.638], [0.0, 17.854, 16.15], [0.0, 12.969, 16.172], [0.0, 8.721, 16.142], [-0.001, 4.647, 16.167], [-0.001, -0.19, 16.161], [-0.001, 2.114, 16.051], [-0.0, 19.828, 16.246], [0.0, 15.433, 16.139], [0.0, 10.829, 16.266], [0.0, 6.688, 16.212], [1.586, 19.766, 14.8], [1.587, 15.341, 14.984], [1.586, 11.097, 14.918], [1.586, 6.498, 14.827], [1.585, 2.23, 14.879], [1.586, 4.3, 14.611], [1.585, 0.034, 14.612], [1.586, 17.495, 14.614], [1.586, 13.281, 14.628], [1.586, 8.809, 14.629], [0.0, 0.0, 13.027], [0.0, 17.583, 13.027], [0.0, 13.187, 13.027], [0.0, 8.791, 13.027], [0.0, 4.396, 13.027], [0.0, 6.594, 13.266], [0.0, 2.198, 13.266], [0.0, 19.78, 13.266], [0.0, 15.385, 13.266], [0.0, 10.989, 13.266], [1.586, 2.198, 11.707], [1.586, 19.78, 11.707], [1.586, 15.385, 11.707], [1.586, 10.989, 11.707], [1.586, 6.594, 11.707], [1.586, 8.791, 11.469], [1.586, 4.396, 11.469], [1.586, 0.0, 11.469], [1.586, 17.583, 11.469], [1.586, 13.187, 11.469], [3.172, 4.396, 9.968], [3.172, 0.0, 9.968], [3.172, 17.583, 9.968], [3.172, 13.187, 9.968], [3.172, 8.791, 9.968], [0.0, 10.989, 10.109], [0.0, 6.594, 10.109], [0.0, 2.198, 10.109], [0.0, 19.78, 10.109], [0.0, 15.385, 10.109], [1.586, 6.594, 8.452], [1.586, 2.198, 8.452], [1.586, 19.78, 8.452], [1.586, 15.385, 8.452], [1.586, 10.989, 8.452], [1.586, 13.187, 8.469], [1.586, 8.791, 8.469], [1.586, 4.396, 8.469], [1.586, 0.0, 8.469], [1.586, 17.583, 8.469], [0.0, 8.791, 7.151], [0.0, 4.396, 7.151], [0.0, 0.0, 7.151], [0.0, 17.583, 7.151], [0.0, 13.187, 7.151], [3.172, 15.385, 7.038], [3.172, 10.989, 7.038], [3.172, 6.594, 7.038], [3.172, 2.198, 7.038], [3.172, 19.78, 7.038]]}}], "notes_on_the_results": {"notes": ["in the first cell, the atoms of the sheet's lowest plane differ in height by 0.7 Å, so the barriers are means over unlike places", "in the second cell, the atoms of the sheet's lowest plane differ in height by 0.6 Å, so the barriers are means over unlike places", "the sheet is chemically bound, by over 1 J/m², so mixed states may lie in its gap, and the barriers only say where the free sheet's edges would lie"]}, "run_times": ["starting structure from the learned potential PET-MAD, 2 runs (84 to 94 atoms): 82 to 90 s each on 16 vCPUs (AMD EPYC).", "r²SCAN+rVV10 relaxation in our DFT code, 2 runs (84 to 94 atoms): 1,214 to 2,951 s each on 16 vCPUs (AMD EPYC, Intel Xeon).", "r²SCAN+rVV10 single point in our DFT code, 2 runs (84 to 94 atoms): 112 to 267 s each on 60 vCPUs (AMD EPYC).", "r²SCAN+rVV10 single points on the whole and its two parts in our DFT code, 2 runs (84 to 94 atoms): 324 to 361 s each on 16 vCPUs (AMD EPYC, Intel Xeon)."]}